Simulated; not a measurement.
{"formula": "Rb2NbCl6", "space_group": "I4/mmm", "property": "band gap and magnetic moments under pressure", "method": {"name": "r²SCAN+rVV10, from cells of slightly less and more volume with the shape and atoms relaxed, at 0 K", "program": "dft", "known_error": "In our tests of r²SCAN on nine mostly stiff crystals without moments, the gap's dE/d ln V was on average 1.0 eV from the measured one and its dE/dP 7 meV per GPa, though a soft crystal's error per GPa can be many times that, and those tests say nothing of a magnet's slopes."}, "notes": ["The remaining notes are on the crystal's structure and ground state.", "Without a U, the gap in r²SCAN+rVV10 of a compound with moments on an open d shell can be several times too narrow.", "r²SCAN+rVV10 can choose the wrong magnetic order, or give one to a crystal that really has none."], "caution": "Some of these results are doubtful; see the notes after them.", "values": {"gap_slope_with_pressure_meV_per_GPa": -44.8, "gap_slope_with_log_volume_eV": 0.84, "least_direct_gap_slope_with_log_volume_eV": 0.84, "log_moment_slope_with_log_volume": 0.08, "hydrostatic_bulk_modulus_GPa": 18.7}, "structure": {"cell": {"a": 7.217, "c": 9.487}, "sites": [["Rb", "4d", 0, 0.5, 0.25], ["Nb", "2a", 0, 0, 0], ["Cl", "4e", 0, 0, 0.2507], ["Cl", "8h", 0.2393, 0.2393, 0]], "relaxed_in": "r²SCAN+rVV10", "starting_structure": "a calculated one from the Materials Project"}, "ground_state": {"method": "r²SCAN+rVV10", "program": "dft", "energy_above_hull_meV_per_atom": 0, "band_gap_eV": 0.4, "magnetic_order": "antiferromagnetic"}, "notes_on_the_results": {"notes": ["With 2% less and more volume (steps of 0.02 in ln V), and the shape and atoms relaxed, in the same magnetic order, the pressure changes by +0.40 and −0.35 GPa, which is a bulk modulus of 18.7 GPa. Each 1% of volume changes a by 0.36% and c by 0.28%.", "The r²SCAN+rVV10 gap changes by −17 meV when squeezed and by +16 meV when stretched, so dE/d ln V is 0.84 eV and dE/dP is −44.8 meV per GPa.", "The gap stays direct, so the least direct gap has nearly the same slope.", "The integral of the spin density's size, which is 0.13 μB per atom, changes by −0.17% when squeezed and by +0.16% when stretched, so d ln m/d ln V is 0.08.", "A slope of under 1 eV in the volume is within the method's error, so even its sign is unsure."]}, "run_times": {"this_property": ["r²SCAN+rVV10 relaxation in a fixed cell, 8 runs (18 atoms, 72 k-points, spin-polarised): from 14 s (2 steps) to 24 s (3 steps) on 16 vCPUs (AMD EPYC), summing to 2.3 min.", "r²SCAN+rVV10 single point with band energies, 3 runs (18 atoms, 72 k-points, spin-polarised): from 16 s (bands at 27 k-points) to 23 s (bands at 13 k-points) on 16 vCPUs (AMD EPYC), summing to 56 s.", "Together these used 52 vCPU-minutes."]}}